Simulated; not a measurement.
{"formula": "CsAgScCl6", "space_group": "C2", "property": "Bader charges", "method": {"name": "r²SCAN+rVV10, with Bader's analysis of the density", "program": "our DFT code", "known_error": "In our tests on over 100 crystals, our DFT code's and VASP's mean charges of an element differed by 0.01 e in the median, and by about 0.3 e at most, in perchlorates, where our DFT code's match a calculation with all the electrons."}, "notes": ["Sites are numbered by element in the order of the structure's list, and are given only where an element's atoms differ by 0.05 e or more.", "A Bader charge is not an oxidation state: in a salt it's usually smaller, and in an alloy it also counts how the atoms share the space.", "Our own script averages the atoms' charges, and gives any maximum of the density on a bond between two like atoms of a non-metal or metalloid to those atoms.", "The remaining notes are on the crystal's structure and ground state.", "Without a U, the gap in r²SCAN+rVV10 of a compound with moments on an open d shell can be several times too narrow.", "r²SCAN+rVV10 can choose the wrong magnetic order, or give one to a crystal that really has none."], "caution": "The crystal's structure or ground state is in some doubt; see the notes after the results.", "structure": {"cell": {"a": 6.886, "b": 10.942, "c": 7.696, "beta": 94}, "sites": [["Cs", "2a", 0, 0, 0], ["Ag", "2b", 0, 0.3072, 0.5], ["Sc", "2b", 0, 0.6522, 0.5], ["Cl", "4c", 0.123, 0.4739, 0.6914], ["Cl", "4c", 0.1631, 0.7856, 0.713], ["Cl", "4c", 0.1953, 0.1501, 0.6656]], "relaxed_in": "r²SCAN+rVV10", "starting_structure": "a calculated one from the Alexandria database"}, "values": {"mean_charges_e": {"Cs": 0.9, "Ag": 0.86, "Sc": 2.02, "Cl": -0.63}, "charges_of_unlike_sites_e": {"Cl1": -0.59, "Cl2": -0.7, "Cl3": -0.61}, "mean_basin_volumes_Å3": {"Cs": 38.9, "Ag": 16.9, "Sc": 9.7, "Cl": 32.3}}, "ground_state": {"method": "r²SCAN+rVV10", "program": "our DFT code", "energy_above_hull_meV_per_atom": 76, "magnetic_order": "ferromagnetic", "kind_of_order_is_decided_in_this_method": false}, "notes_on_the_results": {"notes": ["The basins leave out 10% of the cell, where the density is under 0.001 electrons per bohr³.", "The remaining notes are on the crystal's structure and ground state.", "The magnetic order is undecided, since the lowest states are too close to rank with confidence.", "The gap depends on the order: in r²SCAN+rVV10 and on the same k-points, another state, with opposed spins and no net moment, has a gap that is 0.05 eV wider."]}, "run_times": {"this_property": ["Our DFT code, r²SCAN+rVV10 single point with Bader charges (9 atoms, 196 k-points, spin-polarised): 51 s on 16 vCPUs (Intel Xeon)."]}}